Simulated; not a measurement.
{"formula": "Cs3La2Br9", "space_group": "R-3c", "property": "orbital make-up of the electronic states", "method": {"name": "r²SCAN+rVV10, with Löwdin's projections of the states", "program": "our DFT code", "known_error": "In our tests on 61 crystals, our DFT code and VASP agreed within 0.05 eV on a centre and 1 point on a share nine times in ten, but another choice of orbitals often changes a share by 10 to 60% of itself, and typically moves a centre by 0.1 eV, or by 0.3 for an early metal's d and 0.7 for a metal's p."}, "notes": ["Our DFT code projects the states on free atoms' orbitals, made orthogonal by Löwdin's method, and our own script averages over energy, so counts and shares are approximate.", "A shell's centre is the mean energy of the middle 80% of its filled states, over all its element's atoms, and its marks are the means around their 10% and 90% points. Its count includes its share of the bonds, so a formally empty shell has one too.", "Energies are from the valence-band top, and states are counted down to −12 eV, or −17 for Cs 5p, La 5d and Br 4p. A shell may have gaps between its marks, so its centre is a mean and needn't be a level. Weight in a distant band can pull a mark far out, and the centre too.", "The shares of the highest filled and the lowest empty state are means over any states that are degenerate with them. Those within 0.3 eV can differ, since a flatter band nearby can outweigh that state.", "The rest of the states lies in shells that aren't named, such as most elements' outer s, or in no orbital, as between the atoms. Most metals' empty p shells aren't projected on, so their neighbours' counts and shares take in part of that weight.", "The empty d shell of Cs isn't projected on, so the other atoms' shares take in part of that weight.", "The d shell of La is wide enough to take in part of the neighbours' states, so its weight in the filled states can be too high.", "The f shell of La is empty in the free atom, so its count is mixed in from other states, and its weight in the filled states depends much on the projection.", "r²SCAN puts the empty f levels of La too low, so their share of the lowest empty states can be too high.", "These states are calculated without spin–orbit coupling, which would split Br 4p and Cs 5p.", "The remaining notes are on the crystal's structure and ground state.", "The gap of a halide in r²SCAN+rVV10 is typically 25 to 35% too narrow, by our tests."], "values": {"filled_shells": {"Cs 5p": {"electrons_per_atom": 6.0, "centre_eV": -6.57, "lower_mark_eV": -6.6, "upper_mark_eV": -6.5}, "La 5d": {"electrons_per_atom": 1.7, "centre_eV": null, "lower_mark_eV": null, "upper_mark_eV": -0.7}, "La 4f": {"electrons_per_atom": 0.2, "centre_eV": -0.75, "lower_mark_eV": -1.5, "upper_mark_eV": -0.2}, "Br 4p": {"electrons_per_atom": 5.5, "centre_eV": -1.05, "lower_mark_eV": -2.0, "upper_mark_eV": -0.3}}, "shares_within_0.3_eV_of_the_valence_band_top_percent": {"Br 4p": 96, "La 5d": 2, "La 4f": 1, "the rest": 1}, "shares_within_0.3_eV_of_the_conduction_band_bottom_percent": {"La 4f": 66, "La 5d": 26, "Br 4p": 4, "the rest": 4}, "shares_of_the_highest_filled_state_percent": {"Br 4p": 99, "La 4f": 1}, "shares_of_the_lowest_empty_state_percent": {"La 4f": 55, "La 5d": 34, "Br 4p": 6, "the rest": 5}}, "structure": {"cell": {"a": 13.968, "c": 19.096}, "sites": [["Cs", "18e", 0.3319, 0, 0.25], ["La", "12c", 0, 0, 0.1418], ["Br", "18e", 0.8408, 0, 0.25], ["Br", "36f", 0.013, 0.1919, 0.4193]], "relaxed_in": "r²SCAN+rVV10", "starting_structure": "a calculated one from the Alexandria database"}, "ground_state": {"method": "r²SCAN+rVV10", "program": "our DFT code", "energy_above_hull_meV_per_atom": 44, "magnetic_order": "none"}, "notes_on_the_results": {"notes": ["Part of La 5d lies far down, among the s bands, which pull its lower mark down to −12.8 eV, and can pull its centre too, which comes out at −2.63 eV, so neither is given as a value.", "The highest energy at which Cs 5p holds most of the states is −6.50 eV, and the next band begins 4.00 eV above that."]}, "run_times": {"this_property": ["Our DFT code, r²SCAN+rVV10 single point with density of states (28 atoms, 3×3×3 k-mesh, 6×6×6 k-mesh for the density of states): 68 s on 16 vCPUs (Intel Xeon)."]}}